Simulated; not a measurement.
{"formula": "V3TeCl7", "space_group": "P3m1", "property": "magnetic ground state among collinear orders", "method": {"name": "r²SCAN+U+rVV10 (U = 1 eV on V)", "program": "dft", "known_error": "On oxides and halides with a U in our tests, it told rightly whether a magnet has a net moment or is an antiferromagnet in 158 of 184, missed measured ordered moments by 0.3 μB on average, and gave an order to 10 of 11 that really have none. Its competing phases and elements may have used any of our builds. Put on one zero, their energies agreed within 0.13 meV per atom in nine of ten, but about one magnetic run in fifty ended in another state."}, "notes": ["The moments are spins alone, and a site's is that within a sphere whose radius is about 0.4 of its atom's shortest bond.", "The values with spin–orbit coupling rest on a further run, with no atom moved and the spins started along c. All the others leave it out.", "In our tests on five chlorides and bromides, the gap in r²SCAN with a U was up to 1.5 eV too narrow."], "caution": "Some of these results are doubtful; see the notes after them.", "structure": {"cell": {"a": 7.121, "c": 6.113}, "sites": [["V", "3d", 0.1646, 0.8354, 0], ["Te", "1a", 0, 0, 0.2897], ["Cl", "1b", "1/3", "2/3", 0.7637], ["Cl", "3d", 0.4933, 0.5067, 0.2074], ["Cl", "3d", 0.8408, 0.1592, 0.7838]], "relaxed_in": "r²SCAN+U+rVV10 (U = 1 eV on V)", "starting_structure": "a calculated one, made by putting other elements into a structure from the Materials Project or the Crystallography Open Database and relaxing it with the learned potential PET-OMat"}, "values": {"magnetic_order": "antiferromagnetic", "kind_of_order_is_decided_in_this_method": true, "net_moment_μB_per_formula_unit": 0.0, "site_moments_μB": {"V": [1.82, -1.82], "Te": [0.15, -0.15]}, "with_spin_orbit": {"sizes_of_spin_moments_μB": {"V": 1.82}}, "without_it_on_the_same_k_points": {"sizes_of_spin_moments_μB": {"V": 1.82}}, "list_of_orders": [{"order": "the ground state's order (spins opposed in none of the V–V pairs at 3.51 Å, 2/3 at 3.62 Å and all at 6.12 Å)", "energy_meV_per_magnetic_atom": -1.9}, {"order": "spins opposed in none of the V–V pairs at 3.51 Å, 2/3 at 3.62 Å and none at 6.12 Å", "energy_meV_per_magnetic_atom": -1.5}, {"order": "spins opposed in none of the V–V pairs at 3.51 Å, none at 3.62 Å and all at 6.12 Å", "energy_meV_per_magnetic_atom": -0.1}, {"order": "parallel spins", "energy_meV_per_magnetic_atom": 0}]}, "ground_state": {"method": "r²SCAN+U+rVV10", "program": "dft", "energy_above_hull_meV_per_atom": 143}, "notes_on_the_results": {"notes": ["By their coarse meshes of k-points, the list's energies can be several meV off.", "Another structure of this formula, one built by analogy with a form of Nb₃TeCl₇, in space group P-3m1, lies 6 meV per atom below the crystal.", "Spins are parallel out to 3.52 Å, and opposed in 2/3 of the V–V pairs at 3.60 Å. The spins form (011) layers 2.2 Å apart, two up and two down.", "This is the lowest state found from 16 collinear starts. The list's distances and energies, per V, are from rougher runs with fewer k-points, on the structure relaxed from parallel spins. With the two compared states relaxed and with the full k-points, this state lies 2.6 meV per V below parallel spins. The list leaves out further states, from +3.7 up.", "In its magnetic order, a distortion shifts atoms by up to 0.01 Å, which is averaged out in the structure that is given.", "The electrons with a U may settle in several states, and this is the lowest that a search found in this cell."]}}